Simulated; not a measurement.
{"formula": "Mo13O33", "space_group": "P1", "property": "magnetic ground state among collinear orders", "method": {"name": "r²SCAN+U (U = 2.7 eV on Mo)", "program": "dft", "known_error": "On oxides and halides with a U in our tests, it told rightly whether a magnet has a net moment or is an antiferromagnet in 158 of 184, missed measured ordered moments by 0.3 μB on average, and gave an order to 10 of 11 that really have none. Its competing phases and elements may have used any of our builds. Put on one zero, their energies agreed within 0.13 meV per atom in nine of ten, but about one magnetic run in fifty ended in another state."}, "notes": ["The moments are spins alone, and a site's is that within a sphere whose radius is about 0.4 of its atom's shortest bond. That holds only a third to three quarters of a 4d or 5d ion's spin.", "A label such as Mo5 counts that element's sites, in the structure's order.", "The gap in r²SCAN+U may be too narrow, but a U on Mo or W can also open a gap in a crystal that is really a metal.", "With a U, an order of the d orbitals can distort a crystal far more than it really does."], "caution": "Some of these results are doubtful; see the notes after them.", "structure": {"cell": {"a": 7.609, "b": 12.477, "c": 15.775, "alpha": 84.64, "beta": 111.19, "gamma": 117.24}, "sites": [["Mo", "1a", 0, 0, 0], ["Mo", "1a", 0.049, 0.1555, 0.5811], ["Mo", "1a", 0.0777, 0.7705, 0.6694], ["Mo", "1a", 0.1035, 0.8972, 0.239], ["Mo", "1a", 0.1956, 0.6756, 0.9153], ["Mo", "1a", 0.2164, 0.4311, 0.8548], ["Mo", "1a", 0.23, 0.8201, 0.4887], ["Mo", "1a", 0.3141, 0.5885, 0.1566], ["Mo", "1a", 0.3166, 0.332, 0.0934], ["Mo", "1a", 0.3909, 0.0976, 0.76], ["Mo", "1a", 0.4196, 0.4919, 0.3953], ["Mo", "1a", 0.4383, 0.2461, 0.336], ["Mo", "1a", 0.4419, 0.4628, 0.6248], ["Mo", "1a", 0.5261, 0.0214, 0.0138], ["Mo", "1a", 0.5421, 0.1481, 0.5799], ["Mo", "1a", 0.5741, 0.7699, 0.6684], ["Mo", "1a", 0.6292, 0.9211, 0.2492], ["Mo", "1a", 0.6898, 0.6699, 0.9131], ["Mo", "1a", 0.7191, 0.432, 0.854], ["Mo", "1a", 0.7397, 0.8278, 0.494], ["Mo", "1a", 0.7893, 0.5686, 0.1516], ["Mo", "1a", 0.8395, 0.3496, 0.0969], ["Mo", "1a", 0.8887, 0.0964, 0.7578], ["Mo", "1a", 0.9155, 0.4893, 0.3951], ["Mo", "1a", 0.9391, 0.4615, 0.6248], ["Mo", "1a", 0.9432, 0.252, 0.3356], ["O", "1a", 0.0087, 0.4792, 0.8617], ["O", "1a", 0.0139, 0.2109, 0.4739], ["O", "1a", 0.0201, 0.5331, 0.1433], ["O", "1a", 0.0603, 0.9529, 0.1278], ["O", "1a", 0.0605, 0.6385, 0.4425], ["O", "1a", 0.0651, 0.2836, 0.8035], ["O", "1a", 0.1196, 0.7156, 0.7769], ["O", "1a", 0.1239, 0.3789, 0.104], ["O", "1a", 0.1244, 0.44, 0.3888], ["O", "1a", 0.128, 0.1188, 0.7206], ["O", "1a", 0.1658, 0.4954, 0.7247], ["O", "1a", 0.1738, 0.8585, 0.3732], ["O", "1a", 0.176, 0.181, 0.0507], ["O", "1a", 0.229, 0.9356, 0.709], ["O", "1a", 0.2308, 0.334, 0.6422], ["O", "1a", 0.2401, 0.2964, 0.3518], ["O", "1a", 0.2427, 0.62, 0.0345], ["O", "1a", 0.2624, 0.0012, 0.9966], ["O", "1a", 0.2794, 0.391, 0.9761], ["O", "1a", 0.2984, 0.0948, 0.3012], ["O", "1a", 0.3014, 0.7731, 0.6324], ["O", "1a", 0.3317, 0.1542, 0.6148], ["O", "1a", 0.3365, 0.8266, 0.9514], ["O", "1a", 0.3546, 0.5295, 0.2734], ["O", "1a", 0.3728, 0.9143, 0.2568], ["O", "1a", 0.3907, 0.3007, 0.2156], ["O", "1a", 0.3921, 0.6249, 0.8974], ["O", "1a", 0.3954, 0.5907, 0.6078], ["O", "1a", 0.3985, 0.9946, 0.5385], ["O", "1a", 0.4533, 0.069, 0.873], ["O", "1a", 0.455, 0.7395, 0.199], ["O", "1a", 0.467, 0.4277, 0.5251], ["O", "1a", 0.4967, 0.8064, 0.5262], ["O", "1a", 0.5047, 0.5389, 0.1447], ["O", "1a", 0.51, 0.4833, 0.861], ["O", "1a", 0.5131, 0.2107, 0.4737], ["O", "1a", 0.5631, 0.6394, 0.4454], ["O", "1a", 0.5644, 0.2848, 0.802], ["O", "1a", 0.575, 0.9677, 0.1305], ["O", "1a", 0.6129, 0.3886, 0.106], ["O", "1a", 0.6215, 0.7154, 0.776], ["O", "1a", 0.6247, 0.4429, 0.3882], ["O", "1a", 0.6256, 0.1155, 0.7224], ["O", "1a", 0.6698, 0.4979, 0.724], ["O", "1a", 0.6729, 0.1819, 0.0527], ["O", "1a", 0.6824, 0.863, 0.3807], ["O", "1a", 0.727, 0.3321, 0.6405], ["O", "1a", 0.7292, 0.9356, 0.7061], ["O", "1a", 0.7367, 0.0049, 0.9962], ["O", "1a", 0.7375, 0.2968, 0.3526], ["O", "1a", 0.7406, 0.6167, 0.0341], ["O", "1a", 0.7804, 0.3946, 0.9761], ["O", "1a", 0.7999, 0.7727, 0.6293], ["O", "1a", 0.8006, 0.0967, 0.3014], ["O", "1a", 0.8192, 0.1544, 0.6167], ["O", "1a", 0.8298, 0.8245, 0.9489], ["O", "1a", 0.8512, 0.5261, 0.2712], ["O", "1a", 0.8848, 0.9133, 0.257], ["O", "1a", 0.893, 0.3053, 0.2168], ["O", "1a", 0.8963, 0.6258, 0.8971], ["O", "1a", 0.8966, 0.9908, 0.5432], ["O", "1a", 0.8977, 0.5911, 0.6079], ["O", "1a", 0.948, 0.06, 0.8701], ["O", "1a", 0.9563, 0.7391, 0.1994], ["O", "1a", 0.9662, 0.4272, 0.5253], ["O", "1a", 0.9999, 0.8081, 0.5264]], "relaxed_in": "r²SCAN+U (U = 2.7 eV on Mo)", "starting_structure": "a calculated one from the Materials Project"}, "values": {"magnetic_order": "ferrimagnetic", "kind_of_order_is_decided_in_this_method": false, "net_moment_μB_per_formula_unit": 0.0, "site_moments_μB": {"Mo5": -0.39, "Mo18": 0.5, "Mo21": -0.48, "Mo8": -0.08, "Mo23": 0.44, "Mo10": -0.4, "Mo24": 0.32, "Mo11": -0.35, "Mo14": -0.12, "Mo1": 1.3, "Mo17": 0.8, "Mo4": 0.07, "Mo6": -0.34, "Mo19": 0.34, "Mo20": 0.42, "Mo7": -0.7, "Mo22": -0.57, "Mo9": -0.05, "Mo26": 0.44, "Mo12": -0.37, "Mo2": -0.35, "Mo15": -0.12, "Mo3": 0.34, "Mo16": -0.35, "O23": 0.08, "O56": -0.15, "O57": 0.05, "O63": -0.12, "O30": 0.08, "O39": -0.04, "O4": -0.1, "O37": 0.03, "O46": -0.09, "O12": 0.06, "O45": 0.05, "O13": -0.04, "O52": 0.05, "O54": -0.11, "O20": 0.07, "O61": -0.04, "O29": 0.06, "O59": 0.04, "O36": 0.03, "O58": -0.04, "O25": -0.04, "O7": -0.03}, "list_of_orders": [{"order": "spins opposed in 2/5 of the Mo–Mo pairs at 3.33 Å, half at 3.77 Å, 7/10 at 3.80 Å, 7/10 at 3.85 Å, none at 3.88 Å and none at 3.89 Å", "energy_meV_per_magnetic_atom": -146}, {"order": "spins opposed in 1/5 of the Mo–Mo pairs at 3.33 Å, 5/9 at 3.77 Å, none at 3.80 Å, 2/3 at 3.85 Å, none at 3.88 Å and none at 3.89 Å", "energy_meV_per_magnetic_atom": -114}, {"order": "spins opposed in 3/5 of the Mo–Mo pairs at 3.33 Å, 5/9 at 3.77 Å, none at 3.80 Å, half at 3.85 Å, none at 3.88 Å and all at 3.89 Å", "energy_meV_per_magnetic_atom": -93}, {"order": "spins opposed in 4/5 of the Mo–Mo pairs at 3.33 Å, 2/3 at 3.77 Å, none at 3.80 Å, 2/3 at 3.85 Å, all at 3.88 Å and none at 3.89 Å", "energy_meV_per_magnetic_atom": -78}, {"order": "parallel spins (0.4 to 0.9 μB on only 92% of the Mo)", "energy_meV_per_magnetic_atom": 0}]}, "ground_state": {"method": "r²SCAN+U", "program": "dft", "energy_above_hull_meV_per_atom": 45}, "notes_on_the_results": {"notes": ["By their coarse meshes of k-points, the list's energies can be several meV off.", "The crystal's relaxation began in space group P1 with 46 atoms in the primitive cell, and didn't keep that symmetry.", "The magnetic order is undecided, since the runs disagree on how the lowest states rank. One of them has a net moment of 0.6 μB per formula unit, and the values are for another. Spins are parallel out to 3.77 Å, and opposed in all of the Mo18–Mo22 pairs at 5.03 Å and in all of the Mo17–Mo7 pairs at 5.35 Å. That leaves out the Mo atoms with smaller moments. The pairs that O bridges at over 140° are Mo–O–Mo at 3.80 Å (143 to 179°), 87% opposed; and Mo–O–Mo at 3.88 Å (174°), all opposed.", "This is the lowest state found from 39 collinear starts. The list's distances and energies, per magnetic atom, are from rougher runs with fewer k-points, on one structure from earlier in the search, far from the final one. The order that ends lowest has 47% at 3.33 Å, all at 3.77 Å, all at 3.80 Å, 7/9 at 3.85 Å, none at 3.88 Å and none at 3.89 Å opposed. With the two compared states relaxed and with the full k-points, this state lies 253 meV per magnetic atom below parallel spins. The list leaves out further states, from −25 up. The atoms that count as magnetic here are 19% of the Mo.", "Parallel spins stay a metal, where this order has a gap. They may have missed a filling of the orbitals that would give them one too, so the difference between the two may not be a coupling of the spins.", "The electrons with a U may settle in several states, and this is the lowest that a search found in this cell. The orbitals with a U have less symmetry than the starting structure, and the atoms were free to follow.", "A U works against bonds between atoms of Mo or W, and favours moments in their place. In our tests the U stretched the Mo–Mo pairs of four halides 0.6 to 0.7 Å beyond their measured lengths, which r²SCAN alone missed by 0.2 to 0.3. It stretched two other crystals' by 0.2, and left several as they were. In this crystal, atoms of Mo or W have moments, and their polyhedra share edges or faces. Not all such neighbours really bond. But if these do, their moments, their couplings and the gap may be false, and a form with shorter bonds may be more stable. An oxide may also seem much more stable than it is: of 36 with such moments, the U lowered the energy above the hull in 28, and by over 100 meV per atom in 11."]}}